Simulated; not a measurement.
{"formula": "MgGa2SnAs4", "space_group": "I-42m", "property": "point defect", "of": {"defect": "interstitial H"}, "method": {"name": "HSE06 supercell at one k-point, with the atoms held where r²SCAN+rVV10 left them after a search in PBEsol, and corrected for its size", "program": "VASP 6.6.1, with our DFT code for the band gap and the permittivities, our DFT code for the step to the valence-band top, and pydefect 0.10.1 for the correction", "known_error": "Hydrogen's levels were 0.09 eV from measured ones on average in eight semiconductors. Any check of this hybrid's levels against measurement, here or in the notes, used r²SCAN's step from the supercell's highest filled level to the valence-band top. None was repeated with the hybrid's own step, which is used here. That step is calculated in our DFT code, and is taken to be the same in VASP."}, "notes": ["Charges from +1 to −1 were calculated, in a supercell of 48 atoms whose images lie 10.9 Å apart. There, at one mean-value k-point, away from Γ, VASP relaxed ten defect structures with PBEsol, and then, with r²SCAN+rVV10, the best at each charge that the defect held. A relaxation stops, often at its first step in the second functional, once it is predicted to gain under 4 meV more in the first or 8 meV in the second, and that gain is counted. One that runs out of steps may have up to 50 meV left. The size correction (after Kumagai and Oba) uses a static permittivity of 13.2 to 13.4 by axis.", "Only its likeliest places were calculated, so a lower one may have been missed. Only the nearest neighbours are listed, so longer bonds may be left out.", "The remaining notes are on the crystal's structure and ground state.", "With spin–orbit coupling a gap in r²SCAN+rVV10 is usually too narrow, so it needn't be nearer the real one than the gap without."], "caution": "The crystal's structure or ground state is in some doubt; see the notes after the results.", "values": {"host_band_gap_eV": 1.17, "stable_charges": [1, -1], "transition_levels": [{"charges": "+1/-1", "above_valence_band_eV": 0.97, "below_conduction_band_eV": 0.2}]}, "structure": {"cell": {"a": 5.819, "c": 11.735}, "sites": [["Mg", "2a", 0, 0, 0], ["Ga", "4d", 0, 0.5, 0.25], ["Sn", "2b", 0, 0, 0.5], ["As", "8i", 0.2471, 0.2471, 0.1333]], "relaxed_in": "r²SCAN+rVV10", "starting_structure": "a calculated one from the Alexandria database"}, "ground_state": {"method": "r²SCAN+rVV10", "program": "our DFT code", "energy_above_hull_meV_per_atom": 24, "magnetic_order": "none"}, "notes_on_the_results": {"notes": ["VASP then ran HSE06 on three of the defect's structures and on the perfect cell, with the atoms held. Those are the states that were stable in r²SCAN or might become so, and the hybrid hasn't tested any other charge. The valence-band top is the perfect cell's highest level, moved by HSE06's own step from its k-point to the true top, and the gap of 1.2 eV is HSE06's by our DFT code. These values leave out spin–orbit coupling, which narrows the ground state's gap by 0.10 eV. The step from the perfect cell's highest filled level to the valence-band top is 0.43 eV, by two HSE06 runs in our DFT code on r²SCAN+rVV10's structures: the perfect supercell at its one k-point, and the crystal's own cell on a k-mesh. Having only one k-point shifts that level, usually downwards through the exact exchange, and counting the step from it cancels that error.", "As the Fermi level rises through the gap, the defect's charge goes from +1 to −1. (+1/−1) lies 0.97 eV above the valence-band top and 0.20 eV below the conduction-band bottom. It takes more than one electron at once (negative U), and there the charge 0 lies 0.19 eV higher by a hydrogen-like estimate.", "Counting from the valence-band top, the study from r²SCAN+rVV10's energies, in the same gap, has (+1/−1) at 0.86 eV.", "At a charge of +1, it has 1 As at 1.51 Å. At a charge of −1, it has 1 Ga at 1.67 Å and 1 Mg at 2.11 Å, and one Ga atom has moved 0.8 Å towards it.", "The remaining notes are on the crystal's structure and ground state.", "At its size, the gap in r²SCAN+rVV10 is typically 20 to 40% too narrow, by our tests, and can be under half the real one."]}, "run_times": {"this_property": ["Our DFT code, r²SCAN single point, 2 runs (8 atoms): 5 s (75 k-points) and 13 s (200 k-points) on 4 vCPUs (Intel Xeon).", "Our DFT code, r²SCAN single point with band energies, 3 runs (8 atoms): from 6 s (5×5×5 k-mesh, bands at 4 k-points) to 12 s (147 k-points, bands at 70 k-points) on 4 vCPUs, summing to 28 s.", "Our DFT code, HSE06 single point with band energies (8 atoms, 75 k-points, bands at 1 k-point): 58 s on 16 vCPUs (Intel Xeon).", "Our DFT code, r²SCAN DFPT Γ-point phonons, permittivity and Born charges with their ground state (8 atoms, 147 k-points, further k-points of its own for the field's response): 62 s on 16 vCPUs (AMD EPYC).", "pydefect, finite-size charge corrections, 12 runs: 2 to 3 s each on 4 vCPUs (Intel Xeon), summing to 27 s.", "Our DFT code, HSE06 single point of the perfect supercell for the step to the valence-band top (48 atoms, 1 k-point): 25 s on 16 vCPUs (Intel Xeon).", "Our DFT code, HSE06 single point with band edges for the step to the valence-band top (8 atoms, 125 k-points): 25 s on 16 vCPUs (Intel Xeon).", "Its runs, timed or not, include those on the perfect crystal, and the semilocal search for the defect's structures."]}}